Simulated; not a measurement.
{"formula": "Y2TiPt3Ga4", "space_group": "P-4m2", "property": "optical response and colour of a metal", "method": {"name": "r²SCAN", "program": "dft", "known_error": "In our tests on 21 metals, its reflectance near 633 nm missed the measured one by 4 percentage points in the median, but by 19 to 28 in copper, TiN and AuAl₂, and in an earlier test by 38 in VN."}, "notes": ["The spectrum is that of independent particles, without local fields or spin–orbit coupling. The free electrons' damping isn't calculated, but taken as 0.1 eV. The transitions between bands are smeared by 0.1 eV, and their lifetimes, which would smooth peaks and dips, are left out.", "A reflectance is a flat surface's at normal incidence, and the colour is that of its mirror reflection in daylight. They and ε are means over polarisations. The film is free-standing and has that mean ε, and the sunlight is AM1.5G. The sphere is far smaller than the wavelength, and a value for a range is a mean over photon energy.", "The lowest plasmon is taken as the first energy at which ε₁ rises through zero with an ε₂ under 2, or under 5 if that zero is sharp. The strongest peak of energy loss can lie far higher. Over 8 eV ε₁ often grazes zero, so the plasmon can be many eV wide, and another zero could have counted. Its energy hasn't been tested against measurement."], "values": {"unscreened_plasma_energy_of_free_electrons_eV": 4.19, "least_unscreened_plasma_energy_over_polarisations_eV": 3.1, "polarisation_of_plasmon_and_onset": "across c", "lowest_plasmon_eV": 14.67, "interband_onset_eV": null, "reflectance_percent": {"450 nm": 46, "550 nm": 57, "633 nm": 57, "650 nm": 58}, "permittivity_at_633_nm": {"ε1": -4.8, "ε2": 17}, "interband_ε2": {"0.5 eV": 54, "0.75 eV": 37, "1 eV": 36, "1.25 eV": 37, "1.5 eV": 22, "2 eV": 17, "3 eV": 9.6, "5 eV": 7.3}, "plasmonic_quality_−ε1/ε2_at_633_nm": 0.29, "colour_CIELAB": {"L*": 79, "a*": -1, "b*": 10, "C*": 10}, "sunlight_absorbed_by_an_opaque_piece_percent": 40, "daylight_through_a_10_nm_film_percent": 31, "width_of_hyperbolic_range_eV": 0.0, "absorption_of_a_small_sphere_in_water_um2_per_um3": {"400 to 700 nm": 22, "700 to 1350 nm": 5.3}, "mean_interband_ε2_from_800_to_2500_nm": 36}, "structure": {"cell": {"a": 4.049, "c": 11.286}, "sites": [["Y", "2g", 0, 0.5, 0.2489], ["Ti", "1a", 0, 0, 0], ["Pt", "1b", 0.5, 0.5, 0], ["Pt", "2g", 0, 0.5, 0.6358], ["Ga", "1c", 0.5, 0.5, 0.5], ["Ga", "1d", 0, 0, 0.5], ["Ga", "2g", 0, 0.5, 0.8547]], "relaxed_in": "r²SCAN", "starting_structure": "a calculated one from the Alexandria database"}, "ground_state": {"method": "r²SCAN", "program": "dft", "energy_above_hull_meV_per_atom": 95, "magnetic_order": "none"}, "notes_on_the_results": {"notes": ["The free electrons' plasma energy is 4.19 eV (4.6 across c and 3.1 along c). The plasmon is given for light polarised across c, where the crystal conducts best. That polarisation's ε₁ first rises through zero at 2.48 eV, but with an ε₂ of 12 that is too damped to count as a plasmon. The lowest zero that is sharp, or has little loss, is the plasmon at 14.67 eV.", "For light polarised across c, the ε₂ of the transitions between bands is already over 1 at 0.3 eV, the lowest energy that is looked at, so no onset is given. A clear window, in which it stays under 1 just above the plasmon, is looked for only where the plasmon lies under 5 eV.", "At 633 nm, by axis, ε is −2.1 + 16i across c and −10 + 18i along c. Depending on the polarisation, it reflects 53% across c and 65% along c, a contrast of 12 points.", "The absorption of a small sphere of it in water has no strong, clear peak between 0.5 and 5 eV, but rises to 59 μm² per μm³ by 5 eV. The sphere's plasmon needs ε₁ near −3.5 and a small ε₂.", "From 4.46 eV to 5.83 eV, ε₁ is negative for one polarisation and positive for another, and that is the widest of several such stretches. But to count as hyperbolic it has to be larger in size than ε₂ in both, and no such range is 0.05 eV wide. Within that stretch it comes nearest at 4.84 eV, where ε is 0.99 + 7.0i across c and −4.5 + 9.7i along c."]}, "run_times": {"this_property": ["r²SCAN single point with independent-particle optics (10 atoms, 324 k-points, 162-point k-mesh for the optics, 158 bands, k·p interpolation between the k-points): 2.2 min on 4 vCPUs (Intel Xeon)."]}}